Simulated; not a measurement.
{"formula": "FeAl4", "space_group": "C2/c", "property": "Bader charges", "method": {"name": "r²SCAN, with Bader's analysis of the density", "program": "our DFT code", "known_error": "In our tests on over 100 crystals, our DFT code's and VASP's mean charges of an element differed by 0.01 e in the median, and by about 0.3 e at most, in perchlorates, where our DFT code's match a calculation with all the electrons."}, "notes": ["Sites are numbered by element in the order of the structure's list, and are given only where an element's atoms differ by 0.05 e or more.", "A Bader charge is not an oxidation state: in a salt it's usually smaller, and in an alloy it also counts how the atoms share the space.", "Our own script averages the atoms' charges, and gives any maximum of the density on a bond between two like atoms of a non-metal or metalloid to those atoms.", "Electrons between the atoms, as in an electride, count as an atom's unless the density has a maximum there.", "The remaining notes are on the crystal's structure and ground state.", "r²SCAN puts the magnetic metals Cr, Fe and Co too low in energy beside many of their compounds, so one that has been made can seem unstable, most of all where that element is among its competing phases.", "r²SCAN can give a metal moments that are too large, or that the real one lacks, and can choose the wrong order."], "values": {"mean_charges_e": {"Fe": -5.72, "Al": 1.43}, "charges_of_unlike_sites_e": {"Fe1": -5.61, "Fe2": -5.77, "Al1": 1.57, "Al2": 1.27, "Al3": 1.41, "Al4": 1.32, "Al5": 1.41, "Al6": 1.51, "Al7": 1.51}, "mean_basin_volumes_Å3": {"Fe": 40.5, "Al": 11.1}}, "structure": {"cell": {"a": 13.199, "b": 11.289, "c": 8.679, "beta": 127.97}, "sites": [["Fe", "4e", 0, 0.2176, 0.25], ["Fe", "8f", 0.2103, 0.4285, 0.842], ["Al", "4c", 0.25, 0.25, 0], ["Al", "4e", 0, 0.6157, 0.25], ["Al", "8f", 0.1131, 0.0571, 0.4613], ["Al", "8f", 0.1109, 0.2918, 0.5793], ["Al", "8f", 0.1212, 0.1595, 0.1441], ["Al", "8f", 0.1187, 0.3823, 0.281], ["Al", "8f", 0.2182, 0.4705, 0.1132]], "relaxed_in": "r²SCAN", "starting_structure": "a calculated one from the Alexandria database"}, "ground_state": {"method": "r²SCAN", "program": "our DFT code", "energy_above_hull_meV_per_atom": 104, "magnetic_order": "ferromagnetic"}, "run_times": {"this_property": ["Our DFT code, r²SCAN single point with Bader charges (30 atoms, 180 k-points, spin-polarised): 2.2 min on 16 vCPUs (AMD EPYC)."]}}